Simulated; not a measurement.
{"formula": "Fe5C2", "space_group": "C2/c", "property": "orbital make-up of the electronic states", "method": {"name": "r²SCAN, with Löwdin's projections of the states", "program": "our DFT code", "known_error": "In our tests on 61 crystals, our DFT code and VASP agreed within 0.05 eV on a centre and 1 point on a share nine times in ten, but another choice of orbitals often changes a share by 10 to 60% of itself, and typically moves a centre by 0.1 eV, or by 0.3 for an early metal's d and 0.7 for a metal's p."}, "notes": ["Our DFT code projects the states on free atoms' orbitals, made orthogonal by Löwdin's method, and our own script averages over energy, so counts and shares are approximate.", "A shell's centre is the mean energy of the middle 80% of its filled states, over all its element's atoms, and its marks are the means around their 10% and 90% points. Its count includes its share of the bonds, so a formally empty shell has one too.", "Energies are from the Fermi level, and states are counted down to −12 eV, or −17 for C 2p. A shell may have gaps between its marks, so its centre is a mean and needn't be a level. Weight in a distant band can pull a mark far out, and the centre too.", "Densities of states are of both spins, and are converged to about 5%, except beside narrow peaks and in dips. Those at the Fermi level are averaged over about 0.1 eV, so beside a steep edge they take in its tail.", "The rest of the states lies in shells that aren't named, such as most elements' outer s, or in no orbital, as between the atoms. Most metals' empty p shells aren't projected on, so their neighbours' counts and shares take in part of that weight.", "The remaining notes are on the crystal's structure and ground state.", "r²SCAN puts the magnetic metals Cr, Fe and Co too low in energy beside many of their compounds, so one that has been made can seem unstable, most of all where that element is among its competing phases.", "r²SCAN can give a metal moments that are too large, or that the real one lacks, and can choose the wrong order."], "values": {"filled_shells": {"Fe 3d": {"electrons_per_atom": 6.6, "centre_eV": -2.99, "lower_mark_eV": -5.7, "upper_mark_eV": -1.0}, "C 2p": {"electrons_per_atom": 3.5, "centre_eV": -5.75, "lower_mark_eV": -7.6, "upper_mark_eV": -2.5}}, "states_at_the_fermi_level_per_eV_per_atom": 0.46, "mean_states_per_eV_per_atom_in_ranges_from_the_fermi_level": {"−1.5 to 0 eV": 0.64, "−0.3 to 0 eV": 0.51, "0 to 0.3 eV": 0.58, "0 to 1.5 eV": 0.79}, "shares_at_the_fermi_level_percent": {"Fe 3d": 83, "C 2p": 11, "the rest": 7}, "states_at_the_fermi_level_per_eV_per_atom_of_its_element": {"Fe 3d": 0.53, "C 2p": 0.17}}, "structure": {"cell": {"a": 11.334, "b": 4.614, "c": 5.08, "beta": 98.42}, "sites": [["Fe", "4e", 0, 0.0777, 0.25], ["Fe", "8f", 0.095, 0.42, 0.9152], ["Fe", "8f", 0.2174, 0.0909, 0.3131], ["C", "8f", 0.1126, 0.1911, 0.585]], "relaxed_in": "r²SCAN", "starting_structure": "a calculated one from the Materials Project"}, "ground_state": {"method": "r²SCAN", "program": "our DFT code", "energy_above_hull_meV_per_atom": 173, "magnetic_order": "ferromagnetic"}, "notes_on_the_results": {"notes": ["Within 1.5 eV of the Fermi level the density of states, per eV and atom and averaged over about 0.1 eV, is highest (1.01) at the lower end of that range. Within 1.5 eV of the Fermi level it is lowest (0.45) at −0.05 eV."]}, "run_times": {"this_property": ["Our DFT code, r²SCAN single point with density of states (14 atoms, 448 k-points, 2,925-point k-mesh for the density of states, spin-polarised): 3.5 min on 16 vCPUs (Intel Xeon)."]}}